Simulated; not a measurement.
{"formula": "Ba2MnF6", "space_group": "I4/mmm", "property": "magnetocrystalline anisotropy and orbital moments", "method": {"name": "r²SCAN with spin–orbit coupling, in the projected form, by second variation", "program": "dft", "known_error": "On insulators with first-row d³ or high-spin d⁵ ions in our tests, it missed the measured anisotropy by up to 0.35 meV per magnetic atom. On eight of those in the DFT code, second variation missed by up to 0.13 meV, which was half of that crystal's measured value, and gave the wrong sign for one with a tiny anisotropy. r²SCAN has no unique form for spins that can tilt. On 60 random magnets with small cells, in the DFT code but with older PAW data and coarser k-meshes, the spin–orbit part in its multicollinear form, which we trust less, differed from the projected form's by a median of 21%, and had the other sign for 6. In the projected form, second variation came within 10% of self-consistent runs for 56 of the 58 of those that had both."}, "notes": ["In the calculated order, spins are opposed in all of the Mn–Mn pairs at 4.20 Å and in none at 5.93 Å. The real crystal's pattern can be another.", "The anisotropy is for 0 K, and includes the dipolar energy. We haven't tested the orbital moments against measurements.", "An element's sites are numbered as they come in the structure.", "The remaining notes are on the crystal's structure and ground state.", "In our tests on five chlorides and bromides, the gap in r²SCAN with a U was up to 1.5 eV too narrow. We have tested no fluoride, whose gap may be several eV too narrow.", "r²SCAN+U can choose the wrong magnetic order, or give one to a crystal that really has none."], "caution": "The crystal's structure or ground state is in some doubt; see the notes after the results.", "structure": {"cell": {"a": 4.195, "c": 16.146}, "sites": [["Ba", "4e", 0, 0, 0.3456], ["Mn", "2a", 0, 0, 0], ["F", "4c", 0, 0.5, 0], ["F", "4d", 0, 0.5, 0.25], ["F", "4e", 0, 0, 0.1268]], "relaxed_in": "r²SCAN+U (U = 1.7 eV on Mn)", "starting_structure": "a calculated one from the Alexandria database"}, "values": {"anisotropy_constant_MJ_per_m3": 0.049, "anisotropy_energy_meV_per_magnetic_atom": 0.043, "easy_axis": "c", "direction_is_clear_of_the_known_error": false, "orbital_moments_μB": {"spins along c": {"Mn": 0.002}, "spins along [110]": {"Mn": 0.002}}}, "ground_state": {"method": "r²SCAN+U", "program": "dft", "energy_above_hull_meV_per_atom": 23, "magnetic_order": "antiferromagnetic"}, "notes_on_the_results": {"notes": ["Spin–orbit coupling is added to the collinear state by second variation. In r²SCAN the spin moments within atomic spheres are Mn ±4.14, F3 ±0.04 μB. This calculation leaves out the U, so its moments and gap differ from the ground state's. Without spin–orbit coupling, and on a rough k-mesh, the gap is about 3.4 eV.", "The easiest direction comes out as c. Spins along [110] cost 0.043 meV per magnetic atom more, and along [1 −1 0], the hardest, 0.044. The barrier between the first two is K = 0.049 MJ/m³. K is less than semilocal functionals usually miss by in an insulator, so which direction is easier isn't settled. The order has less symmetry than the crystal, and this is for the domain whose spins are reversed by the shortest step along [1 −1 1] and kept by that along [111].", "In meV per magnetic atom, the energy along [110] less that along c is made of +0.003 from spin–orbit coupling in second variation and +0.040 from the dipolar fields between the atoms (without a sample's shape). Half the change in each element's spin–orbit energy is Ba +0.002, Mn +0.009, F −0.007. That splits what two elements cause together equally between them, and would add up to the first part if second order were exact.", "Orbital moments are means over a site's atoms, projected on orthogonalised (Löwdin) atomic orbitals, in second variation, and positive where parallel to the atom's spin.", "The dipolar part is summed over the spin density of the run without spin–orbit coupling. It leaves out each atom's field on itself, taking an atom to be all the points that lie nearest to it. With touching spheres as the atoms, it would be +0.035 meV per magnetic atom, in place of +0.040.", "In its projected form, r²SCAN sees the spin density only along the direction that is being tested, so a tilt of the spins away from that direction has no exchange field.", "The finest k-mesh has 288 points, with a smearing of 0.05 eV. The directions are compared by their free energies at that smearing. The PAW data and the cutoff, of 627 eV, are the defaults of the DFT code.", "The remaining notes are on the crystal's structure and ground state.", "Another structure of this formula, one from Alexandria in space group P-3m1, lies 11 meV per atom below the crystal."]}, "run_times": {"this_property": ["r²SCAN single point (18 atoms, 36 k-points, spin-polarised): 14 s on 4 vCPUs (Intel Xeon).", "NumPy and SciPy, dipolar sum over the spin density: 10 s on 4 vCPUs (Intel Xeon).", "r²SCAN single point with force-theorem magnetic anisotropy, continued from the converged state, 2 runs (18 atoms, 36 k-points, spin-polarised): 68 s and 3.0 min (288-point k-mesh for the non-self-consistent bands) on 4 vCPUs (Intel Xeon).", "Together these used 18 vCPU-minutes."]}}